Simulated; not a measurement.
{"formula": "MnSiF6", "space_group": "R-3", "property": "magnetic ground state among collinear orders", "method": {"name": "r²SCAN+U (U = 1.7 eV on Mn)", "program": "dft", "known_error": "On oxides and halides with a U in our tests, it told rightly whether a magnet has a net moment or is an antiferromagnet in 158 of 184, missed measured ordered moments by 0.3 μB on average, and gave an order to 10 of 11 that really have none. Its competing phases and elements may have used one too. Put on one zero, their energies agreed within 0.13 meV per atom in nine of ten, but about one magnetic run in fifty ended in another state."}, "notes": ["The moments are spins alone, and a site's is that within a sphere whose radius is about 0.4 of its atom's shortest bond.", "In our tests on five chlorides and bromides, the gap in r²SCAN with a U was up to 1.5 eV too narrow. We have tested no fluoride, whose gap may be several eV too narrow."], "caution": "Some of these results are doubtful; see the notes after them.", "structure": {"cell": {"a": 4.994, "c": 13.263}, "sites": [["Mn", "3a", 0, 0, 0], ["Si", "3b", 0, 0, 0.5], ["F", "18f", 0.0429, 0.4062, 0.2404]], "relaxed_in": "r²SCAN+U (U = 1.7 eV on Mn)", "starting_structure": "a calculated one, made by putting other elements into a structure from the Materials Project or the Crystallography Open Database and relaxing it with the learned potential PET-OMat"}, "values": {"magnetic_order": "antiferromagnetic", "kind_of_order_is_decided_in_this_method": false, "net_moment_μB_per_formula_unit": 0.0, "site_moments_μB": {"Mn": [4.3, -4.3]}, "list_of_orders": [{"order": "the ground state's order (spins opposed in none of the Mn–Mn pairs at 4.99 Å and all at 5.28 Å)", "energy_meV_per_magnetic_atom": -0.5}, {"order": "spins opposed in 2/3 of the Mn–Mn pairs at 4.99 Å and 2/3 at 5.28 Å", "energy_meV_per_magnetic_atom": -0.4}, {"order": "spins opposed in 2/3 of the Mn–Mn pairs at 4.99 Å and 1/3 at 5.28 Å", "energy_meV_per_magnetic_atom": -0.2}, {"order": "parallel spins", "energy_meV_per_magnetic_atom": 0}]}, "ground_state": {"method": "r²SCAN+U", "program": "dft", "energy_above_hull_meV_per_atom": 0}, "notes_on_the_results": {"notes": ["By their coarse meshes of k-points, the list's energies can be several meV off.", "The lowest orders that were compared lie within 1 meV per magnetic atom of each other, so in this method the crystal would order only below about 10 K, if at all, unless other pairs of spins couple more strongly.", "The magnetic order is undecided, since the lowest states are too close to rank with confidence. One of them has a net moment of 5.0 μB per formula unit, and the values are for another. Spins are parallel out to 4.99 Å, and opposed in all of the Mn–Mn pairs at 5.28 Å and in all at 7.27 Å. The spins form alternating (001) layers, 4.4 Å apart.", "This is the lowest state found from four collinear starts. The list's distances and energies, per Mn, are from rougher runs with fewer k-points, on the structure relaxed from parallel spins. With the full k-points, and relaxed only where that promised a gain, this state lies 0.5 meV per Mn below parallel spins. Relaxing this order promised next to no gain, so its structure is the one to which the parallel start relaxed. The gap depends on the order: in r²SCAN+U and on the same k-points, another state, with a net moment of 5.0 μB per formula unit, has a gap that is 0.37 eV narrower."]}}